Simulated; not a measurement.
{"formula": "MnNi", "space_group": "Pm-3m", "property": "thermal expansion", "method": {"name": "the quasi-harmonic approximation to first order (Grüneisen's relation), by finite displacements in r²SCAN", "program": "The DFT code for the forces and stresses, with our own scripts for the phonons and their sums", "known_error": "In our test of r²SCAN on 24 metals, mostly elements, the mean coefficient near 300 K was typically 10% from the measured one, and nine in ten were within 27%."}, "notes": ["The phonons are frozen waves at 5 special wavevectors, in supercells of up to 8 atoms, with the crystal pulled and pushed by up to 0.8%.", "The modes and the stiffness are kept as at 0 K, so above 300 K a real crystal's coefficient usually rises further than these do.", "The full quasi-harmonic approximation, which lets the crystal soften as it swells and here, as a simplification, takes each frequency as a straight line in the strain, is no surer than the first order.", "In our test, a finer set of wavevectors typically moved the Grüneisen parameter of a group of modes by under 0.1, but by up to 0.4, and its mean frequency by up to 6%.", "The listed modes are at the volume of 0 K, and their Grüneisen parameters are for pressure from all sides. A single mode's is less sure than a group's, above all at a low frequency.", "Left out are defects, melting and other changes of phase, and any anharmonicity beyond the modes' shift with strain.", "The spins are held in their order of 0 K at every temperature, so the change of volume as that order is lost, as in Invar, is left out too, as is their heat capacity.", "In our test the first-order coefficient in plain r²SCAN was 15% too low for Ti, and 11% for Cu.", "In our test of r²SCAN on magnetic metals, the mean coefficient was 1% too high for Fe, 18% too high for Co, 19% too low for Ni (against values from memory), and 2.4 times the measured one for Cr, which is near its Néel point.", "A mean coefficient is over the directions, and at one temperature unless a range is named. The bulk moduli are Reuss's bound. Those at 0 and 300 K are the static lattice's at those temperatures' volumes, so they have only the softening that comes from swelling. The modes are grouped by frequency, and their Grüneisen parameters are weighted by heat capacity. Those, the thermal pressures and any compliances are at the volume of 0 K with zero-point motion, and the mean coefficient is the thermal pressure over three times the modulus there.", "Wavevectors q are in the reciprocal axes of the conventional cell.", "The remaining notes are on the crystal's structure and ground state.", "r²SCAN can give a metal moments that are too large, or that the real one lacks, and can choose the wrong order.", "r²SCAN's large moments on Mn made several metals' volumes over 5% too large in our tests."], "structure": {"cell": {"a": 2.921}, "sites": [["Mn", "1a", 0, 0, 0], ["Ni", "1b", 0.5, 0.5, 0.5]], "relaxed_in": "r²SCAN", "starting_structure": "a calculated one from the Materials Project"}, "values": {"mean_linear_expansion_at_300_K_1e-6_per_K": 9.3, "mean_linear_expansion_by_temperature_1e-6_per_K": {"100 K": 5.0, "200 K": 8.4, "300 K": 9.3, "400 K": 9.6, "500 K": 9.7, "700 K": 9.8, "1000 K": 9.6, "1300 K": 9.5}, "mean_linear_expansion_from_300_to_1000_K_1e-6_per_K": 9.7, "fully_quasi_harmonic_expansion_at_300_K_1e-6_per_K": 9.7, "electrons_part_of_expansion_1e-6_per_K": -0.2, "mean_gruneisen_parameter_at_300_K": 1.35, "mean_frequency_by_third_of_the_modes_cm-1": {"lowest": 144, "middle": 208, "highest": 262}, "gruneisen_parameter_by_third_of_the_modes": {"lowest": 1.1, "middle": 1.4, "highest": 1.7}, "part_of_mean_expansion_by_third_of_the_modes_1e-6_per_K": {"lowest": 2.6, "middle": 3.1, "highest": 3.7}, "thermal_pressure_at_300_K_MPa_per_K": 4.2, "zero_point_swelling_percent_of_volume": 0.48, "volume_at_300_K_Å3_per_atom": 12.59, "density_at_300_K_g_per_cm3": 7.49, "static_bulk_modulus_GPa": 152, "bulk_modulus_at_0_K_GPa": 150, "bulk_modulus_at_300_K_GPa": 147, "heat_capacity_at_constant_pressure_at_300_K_J_per_K_mol_atoms": 23.5, "specific_heat_at_300_K_J_per_g_K": 0.414, "electrons_part_of_heat_capacity_J_per_K_mol_atoms": 0.3, "calculated_wavevectors": [{"at": "q = (1/4, 0, 0)", "percent_of_zone": 12.5, "modes_as_cm-1_and_gruneisen_parameter": [[112, 1.3], [112, 1.3], [137, 1.7], [245, 1.54], [245, 1.54], [266, 1.55]]}, {"at": "q = (1/4, 1/4, 0)", "percent_of_zone": 25.0, "modes_as_cm-1_and_gruneisen_parameter": [[98, 0.7], [143, 1.2], [199, 1.53], [233, 1.4], [235, 1.42], [269, 1.78]]}, {"at": "q = (1/2, 1/4, 0)", "percent_of_zone": 25.0, "modes_as_cm-1_and_gruneisen_parameter": [[152, 1.3], [169, 0.9], [186, 1.43], [208, 1.03], [257, 1.86], [279, 1.7]]}, {"at": "q = (1/2, 1/4, 1/4)", "percent_of_zone": 25.0, "modes_as_cm-1_and_gruneisen_parameter": [[153, 1.2], [172, 0.87], [202, 1.38], [218, 1.69], [254, 1.89], [274, 1.79]]}, {"at": "q = (1/2, 1/2, 1/4)", "percent_of_zone": 12.5, "modes_as_cm-1_and_gruneisen_parameter": [[175, 1.19], [175, 1.19], [209, 1.08], [215, 1.62], [269, 1.83], [269, 1.83]]}]}, "measured": ["Measured: volume 13.23 Å³/atom (diffraction)."], "ground_state": {"method": "r²SCAN", "program": "dft", "energy_above_hull_meV_per_atom": 0, "magnetic_order": "ferromagnetic"}, "notes_on_the_results": {"notes": ["The wavevectors were chosen by the learned potential PET-OMat, which gives 8.4 × 10⁻⁶/K for the mean coefficient, on a structure that the potential relaxed and DFT didn't. In our tests such a set typically missed a denser one's mean coefficient by 1%, and one time in ten by 4%.", "No mode at these wavevectors has a negative Grüneisen parameter.", "In DFT the crystal has no imaginary mode at the wavevectors that were calculated for these numbers, near the volume that zero-point motion gives it. The electrons are smeared by 0.25 eV, which can hide an instability that comes from states near the Fermi level. The crystal is stable throughout the zone in the learned potential PET-OMat, on a structure that the potential relaxed and DFT didn't.", "A separate calculation of its harmonic spectrum, by frozen waves, found no imaginary mode at its own wavevectors."]}, "run_times": {"this_property": ["The learned potential PET-OMat, relaxation, and quasi-harmonic phonons in supercells (2-atom unit cell): 24 s on 4 vCPUs (AMD EPYC).", "r²SCAN single point, 14 runs (spin-polarised): from 10 s (2 atoms, 8,192 k-points) to 2.0 min (8 atoms, 280 k-points) on 4 vCPUs, summing to 11 min.", "r²SCAN single point, 2 runs (8 atoms, spin-polarised): 13 s (256 k-points) and 35 s (252 k-points) on 16 vCPUs.", "Together these used 58 vCPU-minutes."]}}